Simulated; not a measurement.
{"material": "A free film of tetragonal (P4₂/nmc) HfO2 with (001) faces, 6 layers of cations thick, at its crystal's own lattice, with 2 × (HF taken up) on each face of the cell", "series": ["A free film of tetragonal (P4₂/nmc) HfO2 with (001) faces, 6 layers of cations thick, at its crystal's own lattice, with both faces ended alike. What changes is the ending.", "A free film of HfO2 with faces that come from the fluorite cube's {100}, 6 layers of cations thick, at its crystal's own lattice, with 2 × (HF taken up) on each face of the cell. What changes is the phase and its face.", "A free film of tetragonal (P4₂/nmc) HfO2 with (001) faces, 6 layers of cations thick, at its crystal's own lattice, with n × (HF taken up) on each face of the cell. What changes is the number n.", "A free film of a compound in the phase tetragonal (P4₂/nmc) with (001) faces, 6 layers of cations thick, at its crystal's own lattice, with 2 × (HF taken up) on each face of the cell. What changes is the compound."], "method": "Plane-wave PAW DFT in VASP 6.6.1, with static nuclei and a 600 eV cutoff, on a neutral periodic film of Hf12O24F4H4 with 14 Å of vacuum and a dipole correction. It was cut from the crystal's r²SCAN+rVV10 structure (indexed on a cell of 3.565, 3.565 and 5.157 Å at 90.0°, 90.0° and 90.0°), with a face of 5.042 × 5.042 Å at 90.0°. Energies are on a 2×2 k-mesh that is shifted off Γ. Levels are on a 2×2 one with Γ, which can miss a band's edge, and so are HSE06's energies, as differences from r²SCAN+rVV10's. One-shot HSE06 is HSE06's energy and levels on r²SCAN+rVV10's orbitals, without self-consistency. There is no vibrational energy, substrate or electrode. The learned potential PET-MAD, with an electrostatic term of ours, relaxed 483 arrangements of a face on 1 cut of the crystal, with the inside held, and then 96 whole films. It also relaxed 2 starts made from the forms that like films take at another thickness or strain, in a smaller cell or in a like compound. With steps from PET-MAD, r²SCAN+rVV10 relaxed 5 structures, and this is the lowest that keeps the phase. The others ended +0.04, -1.43, -1.54 and -1.92 eV from it. One that only DFT keeps may have little or no barrier against leaving its phase. No larger cell was searched, and no other phase unless this film or a like one fell into it. Every atom was free, with no symmetry. The other functionals' values are single points on that structure and on its crystal's. By our own marks, a film keeps its phase if at most a twentieth of its middle layers' bonds break, as few are new, and as vectors they lie within 0.3 Å of the crystal's on average, and keep 40% of the differences between their lengths. A bond that moves by over 1.2 Å counts as broken.", "known_errors": ["We have no measured energy for this sort of ending.", "The crystals' ionisation energies in HSE06, one-shot or self-consistent, against 9 from photoemission on oxides and GaN: 7% off on average (our mark is 10%), and 3 are too large in size; the changes between them are 71% off (mark 50%), and 24 of 27 go the right way. This missed our marks.", "A search with twice the effort, from another seed, found a lower form, by over 0.02 J/m², in 3 of 34 films with an ending or moved ions that keep their phase. The largest gain was 0.09 J/m², or 8% of their mean surface energy.", "The records give the forms so found, but a film with no such start may have missed as much.", "With hydrogen on the faces, the levels depend on which of several nearly tied arrangements is lowest. In 33 of our first 94 watered films with several forms, those within 0.1 eV of each other differed by over 0.5 eV in the vacuum's step, and by up to 1.9 eV, or 30% of an ionisation energy.", "In PBEsol, Quantum ESPRESSO's energies for each area differ from VASP's by 1.1% on average, in 82 of our bare films.", "On average over the 348 of our bare HfO2 films that had both, one-shot HSE06 differs from self-consistent HSE06 by 0.3% in the energy for each area, +0.05 eV (+0.6%) in the ionisation energy and +0.13 eV (+2.5%) in the gap.", "Another code, our DFT code, with its own PAW files, puts the polar, antipolar and tetragonal crystals' r²SCAN+rVV10 energies over the monoclinic's within 2.1 meV per cation of VASP's, and within 3.5%."], "doubts": ["Some of these results are doubtful; see the notes after them."], "thickness_at_the_crystal's_density_nm": 1.55, "energies": {"about": "The film's energy over that of its crystal and the gases, for the area of its two faces, so it's their mean. The cell takes up 4 HF, as free molecules at 0 K.", "excess_energy_J_per_m2": {"r²SCAN+rVV10": -0.547, "r²SCAN": -0.634, "PBEsol": -0.542, "LDA": -0.882, "one-shot HSE06": -0.449, "HSE06": -0.453}, "the_compound's_usual_phase": "monoclinic (P2₁/c)", "the_film's_energy_over_that_phase's_crystal_and_the_gases_meV_per_cation": {"r²SCAN+rVV10": -16.8, "r²SCAN": -20.1, "PBEsol": -8.6, "LDA": -118.7, "one-shot HSE06": 36.6, "HSE06": 35.0}, "its_own_crystal's_part_of_that_meV_per_cation": {"r²SCAN+rVV10": 127.8, "r²SCAN": 147.5, "PBEsol": 134.8, "LDA": 114.6, "one-shot HSE06": 155.5, "HSE06": 154.7}, "coverage": "7.87 × (HF taken up) per nm²", "energy_of_the_change_from_the_bare_film_eV": {"for": "each (HF taken up)", "r²SCAN+rVV10": -1.842, "r²SCAN": -1.681, "PBEsol": -1.576, "LDA": -2.087, "one-shot HSE06": -1.414, "HSE06": -1.414, "methods_agree_on_the_sign": "yes"}}, "r²SCAN+rVV10_stress": {"about": "The film's stress beyond its crystal's, as the mean of its two faces. It's positive where a face would shrink, and x is along the cell's first axis.", "excess_stress_N_per_m": {"xx": -3.28, "yy": -2.84, "xy": -0.28}}, "levels_eV": {"the_top's_vacuum_over_the_bottom's": {"r²SCAN+rVV10": 0.02, "r²SCAN": 0.02, "PBEsol": 0.01, "LDA": 0.01, "HSE06": 0.02}, "about_the_edges": "Against the vacuum beside each face. The film's own edges are its last filled and first empty levels, wherever in the film they lie. The crystal's edges are those of the bulk, placed by the mean potential at the middle layers' cations, so they leave out surface states and confinement.", "the_film's_own_edges": {"r²SCAN+rVV10": {"top": {"ionisation_energy": 7.47, "electron_affinity": 2.81}, "bottom": {"ionisation_energy": 7.45, "electron_affinity": 2.79}, "gap": 4.66}, "one-shot HSE06": {"top": {"ionisation_energy": 8.26, "electron_affinity": 2.31}, "bottom": {"ionisation_energy": 8.25, "electron_affinity": 2.3}, "gap": 5.95}, "HSE06": {"top": {"ionisation_energy": 8.26, "electron_affinity": 2.46}, "bottom": {"ionisation_energy": 8.24, "electron_affinity": 2.44}, "gap": 5.8}}, "the_crystal's_edges": {"r²SCAN+rVV10": {"top": {"ionisation_energy": 7.91, "electron_affinity": 2.75}, "bottom": {"ionisation_energy": 7.9, "electron_affinity": 2.73}, "gap": 5.17}, "one-shot HSE06": {"top": {"ionisation_energy": 8.63, "electron_affinity": 2.28}, "bottom": {"ionisation_energy": 8.61, "electron_affinity": 2.26}, "gap": 6.35}, "HSE06": {"top": {"ionisation_energy": 8.69, "electron_affinity": 2.44}, "bottom": {"ionisation_energy": 8.67, "electron_affinity": 2.42}, "gap": 6.25}}, "change_in_the_crystal's_ionisation_energy_from_the_bare_film_as_the_faces'_mean": {"r²SCAN+rVV10": -0.4, "one-shot HSE06": -0.4, "HSE06": -0.36, "methods_agree_on_the_sign": "yes"}}, "r²SCAN+rVV10_structure": {"about": "Coordinations are Hoppe's effective ones, with their weighted bond lengths. An anion's charge is Bader's, with its hydrogens'. A face's anions are those down to 1.2 Å under its outer layer of cations.", "space_group_within_0.05_A": "P1", "its_cut_leaves_two_like_faces": true, "the_crystal": {"coordination": 6.8, "bond_A": 2.143, "bader_charge_e": 2.67, "anions": ["8 O on 4 cations at 2.21 Å, -1.33 e"]}, "layers_of_cations_from_the_top": {"coordination": [6.6, 7.3, 7.0, 7.4, 7.0, 6.6], "bond_A": [2.1, 2.159, 2.147, 2.163, 2.147, 2.1], "bader_charge_e": [2.67, 2.69, 2.67, 2.68, 2.68, 2.67]}, "spacings_between_them_A": [2.762, 2.534, 2.541, 2.54, 2.763], "their_changes_from_the_crystal's_percent": [7.1, -1.7, -1.5, -1.5, 7.1], "each_face's_anions_and_any_foreign_ones_inside": {"top": ["1 F on 2 cations at 2.11 Å, -0.77 e", "1 O on 2 cations at 1.98 Å, -1.23 e", "2 OH on 2 cations at 2.12 Å, -0.64 e"], "bottom": ["1 F on 2 cations at 2.11 Å, -0.77 e", "1 O on 2 cations at 1.98 Å, -1.23 e", "2 OH on 2 cations at 2.12 Å, -0.64 e"], "inside": ["2 F on 3 cations at 2.22 Å, -0.80 e"]}, "cell_A": [[5.042, 0.0, 0.0], [0.0, 5.042, 0.0], [0.0, 0.0, 30.4]], "fractional_positions": {"H": "0.0949 0.3737 0.7690; 0.5850 0.9785 0.7531; 0.4809 0.5867 0.2472; 0.8755 0.0963 0.2310", "O": "0.2195 0.2474 0.7572; 0.3489 0.7469 0.7487; 0.7107 0.1129 0.7415; 0.2317 0.1931 0.6725; 0.2846 0.6977 0.6651; 0.7076 0.3257 0.6584; 0.7349 0.7220 0.5890; 0.2644 0.2765 0.5886; 0.2437 0.7754 0.5804; 0.7546 0.2235 0.5781; 0.7708 0.7561 0.5049; 0.2268 0.2445 0.5045; 0.2730 0.7360 0.4958; 0.7236 0.2670 0.4943; 0.7183 0.7414 0.4227; 0.2791 0.2573 0.4204; 0.2218 0.7508 0.4120; 0.7774 0.2513 0.4115; 0.8297 0.7082 0.3420; 0.1995 0.2827 0.3349; 0.6939 0.2358 0.3275; 0.6159 0.7127 0.2585; 0.2494 0.3508 0.2515; 0.7496 0.2209 0.2429", "F": "0.8479 0.6014 0.7353; 0.8038 0.8355 0.6653; 0.3400 0.7997 0.3347; 0.1034 0.8499 0.2650", "Hf": "0.0672 0.9434 0.7185; 0.4848 0.4395 0.7139; 0.0082 0.4989 0.6256; 0.4969 0.0128 0.6250; 0.5062 0.5016 0.5421; 0.0009 0.9968 0.5418; 0.4951 0.9998 0.4591; 0.0026 0.5031 0.4576; 0.5156 0.4972 0.3759; 0.0021 0.0095 0.3738; 0.9414 0.4865 0.2862; 0.4457 0.0687 0.2817"}}, "notes_on_the_results": {"doubts": ["Any faces with which it leaves its phase are passed over, so its faces needn't be those that it has at other thicknesses.", "It may be partway to the cubic P-43m (the rhombohedral R3m phase before any strain) phase, whose crystal, turned and evenly strained, fits its middle better than its own does: the atoms are a root-mean-square 0.08 Å off, against 0.14.", "The bare film that its change counts from is only metastable, 0.19 J/m² over one that has left the phase, in r²SCAN+rVV10.", "No barrier towards the lower film was calculated, so this one may only rest on a shoulder on the way there."]}, "run_times": ["a crystal's r²SCAN+rVV10 relaxation in VASP, with steps from PET-MAD, 6 runs (12 atoms): 264 to 519 s each on 8 vCPUs (AMD EPYC).", "a search of the faces with the learned potential PET-MAD, 5 runs (36 to 44 atoms): 180 to 457 s each on 16 vCPUs (AMD EPYC, Intel Xeon).", "a film's r²SCAN+rVV10 relaxation in VASP, with steps from PET-MAD, 7 runs (36 to 44 atoms): 485 to 1,930 s each on 16 vCPUs (AMD EPYC, Intel Xeon).", "relaxations with the learned potential PET-MAD, 4 runs (36 to 44 atoms): 33 to 46 s each on 8 vCPUs (AMD EPYC, Intel Xeon).", "a film's single points in VASP, in r²SCAN+rVV10, r²SCAN, PBEsol and the LDA, with Bader's charges by critic2, 2 runs (36 to 44 atoms): 533 to 553 s each on 16 vCPUs (AMD EPYC, Intel Xeon).", "a film's one-shot HSE06 single point in VASP, after one in r²SCAN+rVV10, 2 runs (36 to 44 atoms): 317 to 476 s each on 16 vCPUs (AMD EPYC).", "a film's HSE06 single point in VASP, after one in r²SCAN+rVV10, 2 runs (36 to 44 atoms): 1,336 to 3,136 s each on 32 vCPUs (AMD EPYC, Intel Xeon).", "a crystal's single points in VASP, in r²SCAN+rVV10, r²SCAN, PBEsol and the LDA, with Bader's charges by critic2, 2 runs (12 atoms): 239 to 288 s each on 8 vCPUs (AMD EPYC).", "a crystal's one-shot HSE06 single point in VASP, after one in r²SCAN+rVV10, 3 runs (12 atoms): 135 to 173 s each on 8 vCPUs (AMD EPYC).", "a crystal's HSE06 single point in VASP, after one in r²SCAN+rVV10 (12 atoms): 555 s on 16 vCPUs (AMD EPYC).", "a crystal's HSE06 single point in VASP, after one in r²SCAN+rVV10, 2 runs (12 atoms): 583 to 947 s each on 32 vCPUs (AMD EPYC).", "a crystal's r²SCAN+rVV10 relaxation in VASP, with steps from PET-MAD, 3 runs (12 to 24 atoms): 415 to 482 s each on 16 vCPUs (AMD EPYC).", "a crystal's single points in VASP, in r²SCAN+rVV10, r²SCAN, PBEsol and the LDA, with Bader's charges by critic2 (12 atoms): 176 s on 16 vCPUs (AMD EPYC).", "a molecule's r²SCAN+rVV10 relaxation in VASP, and its single points in the other functionals (2 atoms): 496 s on 16 vCPUs (AMD EPYC)."]}